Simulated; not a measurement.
{"formula": "Zn(HF)2(AsF6)2", "space_group": "P-1", "property": "spin–orbit splittings at the band edges", "method": {"name": "r²SCAN with spin–orbit coupling", "program": "dft", "known_error": "In our tests on 11 semiconductors with no atom heavier than tellurium, r²SCAN's split-off energies were typically 5% under the measured ones (in Carrier and Wei, arXiv:cond-mat/0403409), while its gaps are usually too narrow, and its spin splittings have had only one test against measurement (Sakano et al., arXiv:1205.3005)."}, "notes": ["The bands, and so the gap, were made self-consistent with spin–orbit coupling, with no atom moved.", "The crystal has an inversion, which with time reversal keeps every level twofold, so no band's spins are split.", "Coordinates of k are in the reciprocal axes of the conventional cell.", "The remaining notes are on the crystal's structure and ground state.", "The gap of a halide in r²SCAN+rVV10 is typically 25 to 35% too narrow, by our tests."], "structure": {"cell": {"a": 4.603, "b": 6.621, "c": 7.446, "alpha": 88.03, "beta": 86.88, "gamma": 77.85}, "sites": [["Zn", "1a", 0, 0, 0], ["As", "2i", 0.4049, 0.2722, 0.2766], ["H", "2i", 0.0256, 0.3546, 0.8371], ["F", "2i", 0.1562, 0.3052, 0.4541], ["F", "2i", 0.126, 0.211, 0.8317], ["F", "2i", 0.1394, 0.4253, 0.137], ["F", "2i", 0.2608, 0.0581, 0.2038], ["F", "2i", 0.355, 0.7734, 0.9266], ["F", "2i", 0.327, 0.8904, 0.6112], ["F", "2i", 0.4575, 0.5132, 0.6898]], "relaxed_in": "r²SCAN+rVV10", "starting_structure": "a guess, made by putting other elements into another crystal's structure, and relaxing or resizing it with learned potentials"}, "values": {"r²SCAN_gap_without_the_coupling_eV": 5.84, "r²SCAN_gap_with_the_coupling_eV": 5.84, "valence_top_at": "zone-boundary point k = (0, 0, 0.5)", "conduction_bottom_at": "Γ", "valence_spin_splitting_meV": 0, "valence_spin_splitting_coefficient_α_eV_Å": 0, "conduction_spin_splitting_meV": 0, "conduction_spin_splitting_coefficient_α_eV_Å": 0}, "ground_state": {"method": "r²SCAN+rVV10", "program": "dft", "energy_above_hull_meV_per_atom": 6, "magnetic_order": "none"}, "notes_on_the_results": {"notes": ["Without the coupling, neither edge is a threefold level that lies clear of the other bands, so no split-off energy is given."]}, "run_times": {"this_property": ["r²SCAN single point (19 atoms, 40 k-points): 18 s on 4 vCPUs (Intel Xeon).", "r²SCAN single point (19 atoms, 192 k-points): 21 s on 16 vCPUs (Intel Xeon).", "r²SCAN single point with band energies, 2 runs (19 atoms, 40 k-points): 6 s (bands at 29 k-points) and 19 s (bands at 152 k-points) on 16 vCPUs (Intel Xeon).", "r²SCAN single point with band energies (19 atoms, 40 k-points, bands at 15 k-points): 21 s on 4 vCPUs (Intel Xeon).", "r²SCAN+SOC single point with band energies (19 atoms, 40 k-points, with a search for the band edges over many further k-points): 12 s on 16 vCPUs (AMD EPYC).", "Together these used 18 vCPU-minutes."]}}